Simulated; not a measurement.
{"formula": "TbCu2Si2", "space_group": "I4/mmm", "property": "relaxed structure and formation energy", "method": {"name": "r²SCAN", "program": "our DFT code", "known_error": "On compounds of trivalent lanthanides with 4f in the core in our tests, it missed measured volumes by 1.5% and five formation enthalpies by 0.1 eV per atom on average. Its competing phases and elements may have used one too. Put on one zero, their energies agreed within 0.13 meV per atom in nine of ten, but about one magnetic run in fifty ended in another state."}, "notes": ["A learned potential took the relaxation's first steps, and DFT finished it. No distortion of lower symmetry was looked for, except any that an order of spins or orbitals brings, so the crystal may be unstable against one.", "The hull is built from a list of measured and predicted phases of these elements, in the same method. Most of those were relaxed by a learned potential and then loosely by DFT, which in a few left the potential's cell as it was.", "The states at the Fermi level are averaged over about 0.1 eV.", "The formation energy is relative to hcp Tb (taken without spin, though weak 5d moments would lower it by about 20 meV per atom), fcc Cu and diamond Si.", "Our list of phases has no other structure of this formula, so none was compared.", "Tb is calculated as trivalent, with its 4f electrons held in the core, so their moment and levels are left out. Its PAW file is pslibrary's, regenerated with an added f projector that was set by agreement with VASP.", "Holding 4f in the core leaves false steps in formation energy from one lanthanide to the next. The energy above the hull mostly cancels these steps. A frozen 4f shell overstates the lanthanides' contraction. In our r²SCAN tests against measured cells, insulators' volumes were typically 2% too large with Pr or Nd and 1 to 2% too small with Dy to Tm, against 0.5% too large with Y, La or Lu."], "structure": {"cell": {"a": 3.969, "c": 9.897}, "sites": [["Tb", "2a", 0, 0, 0], ["Cu", "4d", 0, 0.5, 0.25], ["Si", "4e", 0, 0, 0.3812]], "relaxed_in": "r²SCAN", "before_relaxation": {"source": "a calculated one from the Materials Project", "space_group": "I4/mmm", "cell": {"a": 3.977, "c": 9.86}, "sites": [["Tb", "2a", 0, 0, 0], ["Cu", "4d", 0, 0.5, 0.25], ["Si", "4e", 0, 0, 0.3809]]}}, "values": {"formation_energy_eV_per_atom": -0.647, "energy_above_hull_meV_per_atom": 0, "band_gap_eV": 0.0, "states_at_fermi_level_per_eV_per_atom": 0.23, "unenhanced_sommerfeld_coefficient_mJ_per_K2_per_mol_of_atoms": 0.55, "density_g_per_cm3": 7.29, "volume_Å3_per_atom": 15.59, "magnetic_order_without_4f_moments": "none", "dimensions_of_bonding": 3, "is_polar": false, "nearest_neighbours_Å": {"Si–Si": 2.35, "Cu–Si": 2.37, "Tb–Si": 3.04}, "neighbours": {"Tb": "8 Si at 3.04 Å and 8 Cu at 3.17 Å", "Cu": "4 Si at 2.37 Å, 4 Cu at 2.81 Å and 4 Tb at 3.17 Å", "Si": "1 Si at 2.35 Å, 4 Cu at 2.37 Å and 4 Tb at 3.04 Å"}, "shortest_distances_of_other_pairs_Å": {"Tb–Tb": 3.97}, "lowest_mixture_of_other_formulas": [{"formula": "TbCuSi2", "space_group": "Cmcm", "share_of_atoms": 0.533, "formation_energy_eV_per_atom": -0.648, "structure_is_from": "Alexandria"}, {"formula": "Tb3Cu4Si4", "space_group": "Immm", "share_of_atoms": 0.244, "formation_energy_eV_per_atom": -0.699, "structure_is_from": "Alexandria"}, {"formula": "Cu4Si", "space_group": "P2_13", "share_of_atoms": 0.222, "formation_energy_eV_per_atom": -0.081, "structure_is_from": "our own calculations"}], "energy_above_that_mixture_meV_per_atom": -113}, "measured": ["The measured magnetic order of its Tb atoms is antiferromagnetic, with k = (1/2, 0, 1/2), at 4.2 K, by neutron diffraction, on a powder (Leciejewicz et al., Journal of Magnetism and Magnetic Materials, 1986). The calculation holds the 4f electrons of Tb in the core, and so leaves out their moments.", "The measured ordered moment of its Tb atoms is 8.5 ± 0.15 μB, at 4.2 K, by neutron diffraction, on a powder (Leciejewicz et al., Journal of Magnetism and Magnetic Materials, 1986). The calculation holds the 4f electrons of Tb in the core, and so leaves out their moments.", "The measured Néel temperature of its Tb atoms is 11 ± 1 K, by neutron diffraction, on a powder (Leciejewicz et al., Journal of Magnetism and Magnetic Materials, 1986). The calculation holds the 4f electrons of Tb in the core, and so leaves out their moments.", "The measured direction of the moments of its Tb atoms is in the basal plane, at 4.2 K, by neutron diffraction, on a powder (Leciejewicz et al., Journal of Magnetism and Magnetic Materials, 1986). The calculation holds the 4f electrons of Tb in the core, and so leaves out their moments.", "A real order can be non-collinear, or repeat over a longer distance than any of the few arrangements that are calculated.", "An ordered moment that is measured by neutrons includes the orbital part, and in an antiferromagnet is lowered by zero-point fluctuations of the spins, while a calculated one is the spin within a sphere."], "notes_on_the_results": {"notes": ["The relaxed crystal is itself among the listed phases, one from the Materials Project, and the Materials Project or the COD lists a sample in its space group.", "No lower state came from starting with parallel spins."]}, "run_times": {"relaxation_and_ground_state": ["The learned potential PET-OMat, first guess at the structure, which DFT may not use (5 atoms): 14 s on 4 vCPUs (AMD EPYC).", "Our DFT code, r²SCAN single point, 5 runs (5 atoms): from 4 s (400 k-points, light settings) to 9 s (128 k-points, spin-polarised) on 4 vCPUs (AMD EPYC), summing to 33 s.", "Our DFT code, r²SCAN relaxation, 2 runs (5 atoms, 5 steps): 12 s (1,125 k-points) and 18 s (512 k-points) on 4 vCPUs (AMD EPYC).", "Our DFT code, r²SCAN single point with band energies (5 atoms, 576 k-points, bands at 284 k-points): 12 s on 4 vCPUs (AMD EPYC).", "Together these used 5.9 vCPU-minutes."]}}